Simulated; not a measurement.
{"film": "amorphous La₂Si₂O₇", "guest": "Ag", "charge": "+1", "method": "Plane-wave PAW DFT in our DFT code, at Γ, in fixed periodic cells with one added atom of the guest. Many starts were proposed by a learned potential, and r²SCAN found every structure here, with a cutoff of 330 eV, coarse grids and a held total spin. Energies are single points at those structures, with a free spin and the program's search for lower electronic states, in r²SCAN, r²SCAN+rVV10 and PBEsol at 570 eV, and in HSE06 and DD-PBE0 at 510 eV. (The cutoffs are smooth, and the program's warnings quote their upper ends, 10% higher.) Another method may prefer another site, spin or path than r²SCAN's. DD-PBE0 is PBE0 with 1/ε∞ of exact exchange, here 0.31. A full shell with a wide gap was tested for a magnetic state only in r²SCAN. There is no spin–orbit coupling, and no thermal or zero-point term. A cell's highest filled and lowest empty Kohn–Sham levels are given where they lie at the guest, shifted for its images, which can put them outside the gap.", "cells": "The film is modelled by 6 periodic cells, with no surface, which were chosen from 8 for a low energy, a wide gap and few dangling bonds. First the learned potential PET-MAD-S 1.6 quenched them from the melt at a median rate of about 70 K/ps, with springs to keep hot anions from pairing. r²SCAN, in an earlier build of our DFT code, then aged each by keeping whichever of over 100 local disturbances lowered it, and r²SCAN+rVV10 relaxed it to zero stress. This record uses 2 of them.", "check_against_measurements": "This film and charge haven't been checked. In the method's main check, which it missed, singly charged ions' barriers in SiO₂ and As₂Se₃ were about a quarter too low. Six looser comparisons were from 56% too low to 31% too high, and four disputed or doubtful measurements were missed by factors of 2 to 9.", "known_errors": "Cells' barriers scatter by a median 21% of their mean. A missed chain leaves a barrier too high, and a missed site too low. Searched twice as hard from another seed, 11 barriers under 2.8 eV moved by a mean of 7% (37% at worst). Higher ones are usually too high: 11 moved by a mean of 12% (39% at worst), mostly downwards. The RPA, at r²SCAN's structures, differed from 113 full shells' barriers by a mean of 4%, and VASP's r²SCAN from 14 barriers by 1%. In cells four times as large, 9 barriers at charge +1 moved by a mean of 1.4%, and 3 other saddles weren't found again. Real films have rarer and deeper traps, and other defects, than a few small cells do.", "film_alone": {"atoms_in_a_cell": {"La": 20, "O": 70, "Si": 20}, "density_g_per_cm3": 4.71, "r²SCAN_permittivity_at_Γ_as_a_median_of_three_cells": {"static": 13.55, "optical": 3.24}, "gap_at_Γ_eV": {"r²SCAN": 4.78, "r²SCAN+rVV10": 4.72, "PBEsol": 4.19, "HSE06": 6.01, "DD-PBE0": 7.32}}, "definitions": "A cell's barrier is the highest top on the lowest chain of hops found that takes the guest from its lowest site to a site at least 10 Å away, and counts from the lowest site. The search, in r²SCAN, pulled the guest from the low sites in many directions, ran elastic bands between some of them, converged the saddles that mattered, and relaxed to both sides of each. The other methods were run only at the first site and r²SCAN's one or two highest tops, so they can miss their own highest. It's that atom's own barrier, with no field and no other defect. The charge is the whole cell's, and the barrier has no correction for its images. The film's strain energy is that of its atoms as they stand, with the guest taken away, over the untouched film. Its lasting change compares the last site with the first, each emptied and relaxed. Two of the film's atoms count as bonded up to 0.33 Å over their covalent radii's sum, unless both are Si, Ge, B or P and they share two or more N, O or C neighbours. A bond is listed as broken or made only if their distance also changes by over 0.5 Å, and a metal's contacts with metals, Si or Ge aren't listed.", "this_charge's_mean_energy_over_the_stablest_at_mid-gap_eV": {"r²SCAN": 0.0, "HSE06": 0.0}, "mean_barrier_eV": {"r²SCAN": 1.79, "r²SCAN+rVV10": 1.81, "PBEsol": 1.58, "HSE06": 1.72, "DD-PBE0": 1.72}, "methods_spread_percent_of_r²SCAN's": 13, "methods_agree_on_the_cells'_order": true, "rates": {"about": "log₁₀ of the rate a second of such a move, from each method's mean barrier, with an assumed prefactor of 10¹³ a second, no field, and the film and the charge unchanged. An error of 0.2 eV is 1.5 powers of ten at 400 °C.", "100 °C": {"r²SCAN": -11.2, "r²SCAN+rVV10": -11.4, "PBEsol": -8.3, "HSE06": -10.2, "DD-PBE0": -10.2, "r²SCAN's_slowest_and_fastest_cells": [-13.9, -8.5]}, "400 °C": {"r²SCAN": -0.4, "r²SCAN+rVV10": -0.6, "PBEsol": 1.2, "HSE06": 0.1, "DD-PBE0": 0.1, "r²SCAN's_slowest_and_fastest_cells": [-1.9, 1.1]}}, "by_cell": {"cell 1": {"search": "5 paths that a learned potential proposed, 616 pulls (23 of them drawing together atoms of the film that had lost a bond) and 19 bands met 164 sites and 75 converged saddles, in 25,463 force calls, of which the last 3,957 gained little or nothing. It had gone on from a lower site that was found after it first ended.", "barrier_eV": {"r²SCAN+rVV10": 2.01, "PBEsol": 1.65, "HSE06": 1.88, "DD-PBE0": 1.9, "RPA on r²SCAN's orbitals, at Γ only, with a screening cutoff of 400 eV": 2.05}, "r²SCAN": {"lowest_site": {"film's_bonds_changed": {"broken": {"La–O": 45, "Si–O": 3}, "made": {"La–O": 47, "Si–O": 3}}, "neighbours_Å": "O 2.26, O 2.42, O 2.45, O 2.55, O 2.67", "guest's_Bader_charge_e": 0.63, "cell's_moment_μB": 0, "highest_filled_level": {"over_the_film's_valence_edge_eV": 0.42, "share_on_the_guest": 0.47}, "film's_strain_energy_eV": -0.37, "atoms_within_3.6_Å_of_the_guest_xyz": "O -1.13 -1.33 1.44; O 0.34 1.76 -1.61; O 0.22 2.26 0.91; O 2.01 -0.86 -1.32; O 2.28 -0.45 1.30; O -2.63 -0.65 -0.98; Si 2.71 -1.32 0.03; Si 0.65 2.95 -0.50; Si -2.12 -0.39 2.32; O -3.02 0.66 1.37; La -1.46 0.94 -2.92; Si -3.35 0.56 -0.24; La 0.97 -0.90 3.30; La -1.90 -2.98 -0.36; O -1.21 0.53 3.31"}, "highest_top": {"distance_from_the_lowest_site_Å": 5.4, "film's_bonds_changed_since_then": {"broken": {"La–O": 4}, "made": {"La–O": 3}}, "neighbours_Å": "O 2.20, O 2.23, O 2.56, O 2.57, La 3.20", "guest's_Bader_charge_e": 0.64, "cell's_moment_μB": 0, "highest_filled_level": {"over_the_film's_valence_edge_eV": 0.3, "share_on_the_guest": 0.43}, "film's_strain_energy_eV": 1.39, "atoms_within_3.6_Å_of_the_guest_xyz": "O -1.75 0.23 1.32; O 1.57 -1.35 -0.82; O 1.78 -0.60 1.73; O 0.50 2.49 -0.39; Si 2.57 -1.05 0.38; O -2.43 1.26 -1.09; O -1.23 -2.75 -0.56; La -1.54 2.60 0.70; O -1.22 -0.53 -2.85; O 1.40 0.91 -2.70; La -2.80 -1.16 -1.03; La -0.78 2.00 -2.64; Si 1.43 -0.11 3.25; O 3.59 0.15 0.06"}, "hops": [{"top_eV": 1.43, "neighbours_at_the_top_Å": "O 2.18, O 2.26, O 2.35, O 2.50", "next_site_eV": 0.83, "neighbours_there_Å": "O 2.30, O 2.33, O 2.36, O 2.40, O 2.68, La 2.99", "guest_moves_Å": 4.4, "film's_largest_move_Å": 1.8, "lesser_sites_passed": 1}, {"top_eV": 1.09, "neighbours_at_the_top_Å": "O 2.25, O 2.34, O 2.37, O 2.40, O 2.50, La 3.00", "next_site_eV": 0.72, "neighbours_there_Å": "O 2.30, O 2.34, O 2.40, O 2.42, O 2.48", "guest_moves_Å": 0.3, "film's_largest_move_Å": 1.6, "lesser_sites_passed": 1}, {"top_eV": 1.22, "neighbours_at_the_top_Å": "O 2.25, O 2.34, O 2.35, O 2.43, O 2.50", "next_site_eV": 0.39, "neighbours_there_Å": "O 2.34, O 2.36, O 2.48, O 2.56, O 2.61, O 2.64", "guest_moves_Å": 2.4, "film's_largest_move_Å": 1.5, "lesser_sites_passed": 2}, {"neighbours_at_the_top_Å": "O 2.20, O 2.23, O 2.56, O 2.57, La 3.20", "next_site_eV": 0.55, "neighbours_there_Å": "O 2.21, O 2.35, O 2.41", "guest_moves_Å": 5.3, "film's_largest_move_Å": 0.5, "lesser_sites_passed": 3}, {"top_eV": 1.87, "neighbours_at_the_top_Å": "O 2.12, O 2.27, O 2.43, O 2.56, O 2.64, O 2.66, La 2.95, La 3.09", "next_site_eV": 1.49, "neighbours_there_Å": "O 2.04, O 2.06, O 2.67", "guest_moves_Å": 3.8, "film's_largest_move_Å": 0.6, "lesser_sites_passed": 1}], "film's_bonds_changed_at_the_end": "none", "lasting_change_in_the_film_eV": 0.0}}, "cell 2": {"search": "324 pulls and 19 bands met 77 sites and 29 converged saddles, in 11,908 force calls, of which the last 3,777 gained little or nothing.", "barrier_eV": {"r²SCAN": 1.59, "r²SCAN+rVV10": 1.6, "PBEsol": 1.52, "HSE06": 1.56, "DD-PBE0": 1.55}, "r²SCAN": {"lowest_site": {"film's_bonds_changed": {"broken": {"La–O": 6}, "made": {"La–O": 6}}, "neighbours_Å": "O 2.05, O 2.15, O 2.62", "guest's_Bader_charge_e": 0.54, "cell's_moment_μB": 0, "highest_filled_level": {"over_the_film's_valence_edge_eV": 0.16, "share_on_the_guest": 0.44}, "film's_strain_energy_eV": 0.59, "atoms_within_3.6_Å_of_the_guest_xyz": "O -0.05 1.34 -1.55; O 0.03 -1.14 1.83; O 0.71 -2.39 -0.81; Si 1.32 -0.48 2.50; O -2.00 1.50 1.46; O 1.13 1.19 2.48; O -2.59 -1.08 0.98; La -1.11 -2.94 0.63; La -2.16 2.23 -0.82; O -0.32 3.38 0.32; O 2.69 -0.99 1.90; Si -2.80 0.18 2.00; La 1.81 2.90 -0.66; O 3.18 0.73 -1.30; La -0.12 0.23 -3.57"}, "highest_top": {"distance_from_the_lowest_site_Å": 4.3, "film's_bonds_changed_since_then": {"broken": {"La–O": 1}, "made": {"La–O": 2}}, "neighbours_Å": "O 2.18, O 2.22, O 2.50, O 2.54, O 2.64, La 2.79", "guest's_Bader_charge_e": 0.63, "cell's_moment_μB": 0, "highest_filled_level": {"over_the_film's_valence_edge_eV": 0.02, "share_on_the_guest": 0.42}, "film's_strain_energy_eV": 1.31, "atoms_within_3.6_Å_of_the_guest_xyz": "O 2.01 0.77 -0.34; O -2.20 0.19 -0.23; O -0.50 -2.32 0.77; O -0.70 -1.09 -2.18; O -0.78 -0.20 2.51; Si 1.43 2.23 -0.79; O 0.43 1.82 -2.04; La 1.47 -1.03 2.13; Si -2.16 -0.64 -1.66; O 0.54 3.06 0.28; O 2.03 -2.04 -1.37; La -2.52 -1.59 1.51; La 1.57 -0.42 -3.08"}, "hops": [{"top_eV": 1.59, "neighbours_at_the_top_Å": "O 2.18, O 2.22, O 2.50, O 2.54, O 2.64, La 2.79", "next_site_eV": 0.68, "neighbours_there_Å": "O 2.17, O 2.23, O 2.30, O 2.46", "guest_moves_Å": 5.4, "film's_largest_move_Å": 0.4, "lesser_sites_passed": 2}, {"top_eV": 1.58, "neighbours_at_the_top_Å": "O 2.13, O 2.29, O 2.39, O 2.60, La 2.83", "next_site_eV": 0.65, "neighbours_there_Å": "O 2.13, O 2.17, O 2.44, O 2.56", "guest_moves_Å": 4.2, "film's_largest_move_Å": 1.0, "lesser_sites_passed": 2}, {"top_eV": 1.0, "neighbours_at_the_top_Å": "O 2.30, O 2.39, O 2.58, O 2.63, La 2.94", "next_site_eV": 0.39, "neighbours_there_Å": "O 2.32, O 2.36, O 2.59, O 2.62", "guest_moves_Å": 3.6, "film's_largest_move_Å": 1.1}], "film's_bonds_changed_at_the_end": {"broken": {"La–O": 2}, "made": {"La–O": 1}}, "lasting_change_in_the_film_eV": 0.0}}}, "run_times": ["further relaxations at one charge, in r²SCAN at the searches' cutoff, in our DFT code, 2 runs (111 atoms): 68 to 75 s each on one H100.", "a stretch of the search for hops, in r²SCAN at the searches' cutoff, in our DFT code, 5 runs (111 atoms): 367 to 1,542 s each on one H100.", "relaxations of the film with the guest taken out, in r²SCAN at the searches' cutoff, in our DFT code, 3 runs (110 atoms): 229 to 391 s each on 4 vCPUs (AMD EPYC 9755).", "single points in r²SCAN, with the search for lower states, in our DFT code, 8 runs (110 to 111 atoms): 89 to 739 s each on 8 vCPUs (AMD EPYC 9755).", "searches for saddles and their ends with a learned potential, and not DFT, 2 runs (111 atoms): 267 to 301 s each on one shared H100.", "saddles from proposed paths, in r²SCAN at the searches' cutoff, in our DFT code (111 atoms): 51 s on one H100.", "bands that could complete a lower chain, in r²SCAN at the searches' cutoff, in our DFT code, 2 runs (111 atoms): 20 to 38 s each on one H100.", "single points in r²SCAN, then r²SCAN+rVV10, then PBEsol, with the search for lower states, in our DFT code, 6 runs (111 atoms): 153 to 225 s each on 8 vCPUs (AMD EPYC 9755).", "single points in HSE06, then DD-PBE0, with the search for lower states, in our DFT code, 4 runs (111 atoms): 17 to 24 s each on one H100.", "single point with r²SCAN, then the RPA, in our DFT code, 3 runs (111 atoms): 49 to 50 s each on one H100.", "single points in HSE06, then DD-PBE0, with the search for lower states, in our DFT code, 2 runs (111 atoms): 305 to 306 s each on 16 vCPUs (AMD EPYC 9755)."]}